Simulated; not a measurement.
{"formula": "TlGeSbSe3", "space_group": "P2_1/m", "property": "electric field gradients and quadrupole couplings", "method": {"name": "r²SCAN+rVV10", "program": "dft", "known_error": "In our tests on 74 crystals, 83 quadrupole couplings of various elements lay typically 10% from the measured ones, and within 25% four times in five, though small ones can be far off."}, "notes": ["The gradients are for atoms at rest. Vzz is the tensor's principal value of largest size. A coupling is the size of eQVzz/h, for the isotope's tabulated quadrupole moment Q (Stone, IAEA, INDC(NDS)-0833, 2021). A site's number counts its element's sites in the structure's order.", "Spin–orbit coupling is left out, which can move the gradients at and beside Tl and Sb. In our tests it moved some heavy elements' by next to nothing, and Bi's in Bi₂Se₃ by over half.", "We haven't compared a gradient at Tl with measurement, so the known error doesn't cover it.", "The remaining notes are on the crystal's structure and ground state.", "Without spin–orbit coupling, a narrow gap in r²SCAN+rVV10 of a compound of Sb, Te, Hg or Tl can be too wide as well as too narrow.", "With spin–orbit coupling a gap in r²SCAN+rVV10 is usually too narrow, so it needn't be nearer the real one than the gap without."], "caution": "Some of these results are doubtful; see the notes after them.", "structure": {"cell": {"a": 9.185, "b": 3.951, "c": 9.318, "beta": 103.11}, "sites": [["Tl", "2e", 0.1969, 0.25, 0.1665], ["Ge", "2e", 0.5373, 0.25, 0.1175], ["Sb", "2e", 0.1595, 0.25, 0.6385], ["Se", "2e", 0.4805, 0.25, 0.7042], ["Se", "2e", 0.816, 0.25, 0.1317], ["Se", "2e", 0.8468, 0.25, 0.5803]], "relaxed_in": "r²SCAN+rVV10", "starting_structure": "a calculated one from the Alexandria database"}, "values": {"sites": {"Tl": {"Vzz_1e21_V_per_m2": -9.99, "asymmetry": 0.81}, "Ge": {"Vzz_1e21_V_per_m2": -6.47, "asymmetry": 0.26, "isotope": "73Ge", "quadrupole_coupling_size_MHz": 30.6, "highest_NQR_line_MHz": 5.08}, "Sb": {"Vzz_1e21_V_per_m2": -3.06, "asymmetry": 0.77, "Vzz_axis": "towards a neighbouring Se", "isotope": "121Sb", "quadrupole_coupling_size_MHz": 40.2, "highest_NQR_line_MHz": 11.0}, "Se1": {"Vzz_1e21_V_per_m2": 10.7, "asymmetry": 0.61}, "Se2": {"Vzz_1e21_V_per_m2": 10.9, "asymmetry": 0.65}, "Se3": {"Vzz_1e21_V_per_m2": 3.53, "asymmetry": 0.08}}}, "ground_state": {"method": "r²SCAN+rVV10", "program": "dft", "energy_above_hull_meV_per_atom": 45, "magnetic_order": "none"}, "notes_on_the_results": {"notes": ["By Löwdin's projections, Sb's p orbital along the axis of Vzz holds 0.81 electrons, and the two across it 0.80 each on average. These counts move charge from anions to cations, so they compare only between sites with like neighbours, and to about 0.03 electron. In our tests an imbalance of under 0.2 electron followed the gradient poorly.", "Where the asymmetry is near 1, Vzz's sign and axis say little."]}, "run_times": {"this_property": ["r²SCAN+rVV10 single point with electric field gradients (12 atoms, 120 k-points): 11 s on 16 vCPUs (Intel Xeon).", "r²SCAN+rVV10 single point (12 atoms, 120 k-points): 15 s on 16 vCPUs (Intel Xeon).", "Together these used 6.9 vCPU-minutes."]}}